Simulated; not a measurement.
{"formula": "LaRu2Sb2", "space_group": "I4/mmm", "property": "orbital make-up of the electronic states", "method": {"name": "r²SCAN, with Löwdin's projections of the states", "program": "our DFT code", "known_error": "In our tests on 61 crystals, our DFT code and VASP agreed within 0.05 eV on a centre and 1 point on a share nine times in ten, but another choice of orbitals often changes a share by 10 to 60% of itself, and typically moves a centre by 0.1 eV, or by 0.3 for an early metal's d and 0.7 for a metal's p."}, "notes": ["Our DFT code projects the states on free atoms' orbitals, made orthogonal by Löwdin's method, and our own script averages over energy, so counts and shares are approximate.", "A shell's centre is the mean energy of the middle 80% of its filled states, over all its element's atoms, and its marks are the means around their 10% and 90% points. Its count includes its share of the bonds, so a formally empty shell has one too.", "Energies are from the Fermi level, and states are counted down to −12 eV, or −17 for La 5d, Sb 5s and Sb 5p. A shell may have gaps between its marks, so its centre is a mean and needn't be a level. Weight in a distant band can pull a mark far out, and the centre too.", "Densities of states are of both spins, and are converged to about 5%, except beside narrow peaks and in dips. Those at the Fermi level are averaged over about 0.1 eV, so beside a steep edge they take in its tail.", "The rest of the states lies in shells that aren't named, such as most elements' outer s, or in no orbital, as between the atoms. Most metals' empty p shells aren't projected on, so their neighbours' counts and shares take in part of that weight.", "The d shell of La is wide enough to take in part of the neighbours' states, so its weight in the filled states and at the Fermi level can be too high.", "The f shell of La is empty in the free atom, so its count is mixed in from other states, and its weight in the filled states and at the Fermi level depends much on the projection.", "These states are calculated without spin–orbit coupling, which would split Sb 5p."], "values": {"filled_shells": {"La 5d": {"electrons_per_atom": 2.1, "centre_eV": -2.6, "lower_mark_eV": null, "upper_mark_eV": -0.4}, "La 4f": {"electrons_per_atom": 0.2, "centre_eV": -1.76, "lower_mark_eV": -4.9, "upper_mark_eV": -0.2}, "Ru 4d": {"electrons_per_atom": 7.6, "centre_eV": -2.4, "lower_mark_eV": -4.7, "upper_mark_eV": -0.9}, "Sb 5s": {"electrons_per_atom": 1.5, "centre_eV": -10.55, "lower_mark_eV": -11.5, "upper_mark_eV": -7.0}, "Sb 5p": {"electrons_per_atom": 3.2, "centre_eV": -4.22, "lower_mark_eV": -5.7, "upper_mark_eV": -2.1}}, "states_at_the_fermi_level_per_eV_per_atom": 0.44, "mean_states_per_eV_per_atom_in_ranges_from_the_fermi_level": {"−1.5 to 0 eV": 0.74, "−0.3 to 0 eV": 0.42, "0 to 0.3 eV": 0.46, "0 to 1.5 eV": 0.75}, "shares_at_the_fermi_level_percent": {"Ru 4d": 45, "La 5d": 26, "Sb 5p": 13, "La 4f": 5, "Sb 5s": 2, "the rest": 9}, "states_at_the_fermi_level_per_eV_per_atom_of_its_element": {"La 5d": 0.57, "La 4f": 0.11, "Ru 4d": 0.5, "Sb 5s": 0.025, "Sb 5p": 0.15}}, "structure": {"cell": {"a": 4.447, "c": 11.14}, "sites": [["La", "2a", 0, 0, 0], ["Ru", "4d", 0, 0.5, 0.25], ["Sb", "4e", 0, 0, 0.3668]], "relaxed_in": "r²SCAN", "starting_structure": "a calculated one from the Alexandria database"}, "ground_state": {"method": "r²SCAN", "program": "our DFT code", "energy_above_hull_meV_per_atom": 102, "magnetic_order": "none"}, "notes_on_the_results": {"notes": ["Part of La 5d lies far down, among the s bands, which pull its lower mark down to −7.7 eV, so that isn't given as a value.", "Within 1.5 eV of the Fermi level the density of states, per eV and atom and averaged over about 0.1 eV, is highest (1.33) at +0.80 eV. It stays above half of that from +0.48 to +0.97 eV. Within 1.5 eV of the Fermi level it is lowest (0.41) at −0.10 eV."]}, "run_times": {"this_property": ["Our DFT code, r²SCAN single point with density of states (5 atoms, 9×9×9 k-mesh, 16×16×16 k-mesh for the density of states): 75 s on 4 vCPUs (Intel Xeon)."]}}